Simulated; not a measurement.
{"formula": "Ba3ScSn2O9", "space_group": "P-3m1", "property": "magnetic ordering temperature, exchange couplings and magnons", "method": {"name": "r²SCAN linear response, with a classical Monte Carlo", "program": "The DFT code and UppASD 6.0.2"}, "notes": ["These values belong to the calculated collinear order, which may well not be the real one, and another order would have others.", "The spins are turned slightly, with all the electrons free to relax, and the energy is mapped on E = −Σ J e·e over pairs of unit vectors, so a positive J favours parallel spins.", "The Curie–Weiss temperature is much rougher than an ordering temperature, and can have the wrong sign where couplings compete.", "A coupling's neighbours are the number of such pairs that an atom of its first site has, on average.", "An element's sites are numbered as they come in the structure.", "The values leave out spin–orbit coupling.", "The remaining notes are on the crystal's structure and ground state.", "r²SCAN can give a metal moments that are too large, or that the real one lacks, and can choose the wrong order."], "caution": "Some of these results are doubtful; see the notes after them.", "structure": {"cell": {"a": 5.869, "c": 7.194}, "sites": [["Ba", "1a", 0, 0, 0], ["Ba", "2d", "1/3", "2/3", 0.3361], ["Sc", "1b", 0, 0, 0.5], ["Sn", "2d", "1/3", "2/3", 0.8329], ["O", "3e", 0.5, 0, 0], ["O", "6i", 0.1681, 0.8319, 0.6693]], "relaxed_in": "r²SCAN", "starting_structure": "a calculated one from the Alexandria database"}, "values": {"curie_temperature_K": 63, "mean_field_temperature_K": 88, "curie_weiss_temperature_K": 88, "model_keeps_the_order": true, "magnon_bandwidth_meV": 574, "mean_spins_with_what_they_induce_μB": {"O1": 0.06, "O2": 0.13}, "chief_couplings": [{"pair": "O2–O2", "distance_Å": 2.91, "neighbours": 2, "J_meV": 2.94}, {"pair": "O2–O2", "distance_Å": 2.96, "neighbours": 2, "J_meV": 3.05}, {"pair": "O2–O2", "distance_Å": 2.98, "neighbours": 2, "J_meV": 2.34}, {"pair": "O2–O2", "distance_Å": 4.16, "neighbours": 2, "J_meV": 1.36}, {"pair": "O2–O2", "distance_Å": 5.09, "neighbours": 8, "J_meV": -0.71}, {"pair": "O1–O2", "distance_Å": 2.92, "neighbours": 4, "J_meV": 1.19}, {"pair": "O1–O2", "distance_Å": 4.13, "neighbours": 2, "J_meV": 1.71}, {"pair": "O1–O1", "distance_Å": 2.93, "neighbours": 4, "J_meV": 0.43}]}, "ground_state": {"method": "r²SCAN", "program": "dft", "energy_above_hull_meV_per_atom": 14, "magnetic_order": "ferromagnetic", "kind_of_order_is_decided_in_this_method": false}, "notes_on_the_results": {"notes": ["No d or f shell in it has a moment of over 0.25 μB, so the model takes the atoms with the largest moments for its spins. Such moments needn't act as rigid spins, so its temperatures may be far off.", "An oxide or a halide without a gap is often a false metal, whose couplings can be far from the real crystal's.", "In this calculation it is a metal.", "All of one atom's couplings add up to: O1 +12.2, O2 +25.4 meV. The model fades them out between 12 and 24 Å, and each sum is of the faded ones, though the chief couplings are given whole. Couplings that aren't listed change these sums markedly.", "In the model this order is stable against every small turn, so no spiral, canting or other order lies lower.", "Moments this small change their size as they turn, which the model leaves out, so the temperatures may be wrong by a factor of two or more. Couplings that oppose this order cancel 38% of those that favour it. The Monte Carlo's figure is sensitive to errors in that share.", "The magnons are from linear spin-wave theory without anisotropy, and the stiffness D of ħω = Dq² is 495 meV Å², the geometric mean of three principal values that run from 400 to 550. That is an exchange stiffness A of 0.90 pJ/m. But the long waves depend too much on distant couplings for that to be given as a value. The higher magnons would be broadened by the electrons' spin flips. The model holds these small moments at a fixed size, so its magnons may be far off.", "The response is on a k-mesh of 525 points, with a smearing of 0.1 eV.", "A metal's distant couplings converge slowly. In our test on 142 metals of up to 16 atoms, by the force theorem, a k-mesh 1.5 times as fine, with the couplings faded out by 36 Å, changed the mean-field temperature by a median 1%. It changed those stiffnesses and magnon speeds that we would give as values by a median 3%, and one in ten by over 14%, and it reversed the order's stability against small turns in 9 of the metals.", "The remaining notes are on the crystal's structure and ground state.", "The magnetic order is undecided, since the lowest states are too close to rank with confidence.", "The ground state's Fermi level lies about 0.2 eV below a gap of about 3.4 eV, with 1 hole between them for every 15 atoms. The crystal's carriers and moments are those of holes in its anions' p bands. A functional without exact exchange spreads such holes too far, and so can a hybrid on the same symmetric structure. A real crystal would probably trap them, on single anions or in bonds between two, and not be a magnetic metal."]}, "run_times": {"this_property": ["r²SCAN single point (15 atoms, 100 k-points, spin-polarised, light settings): 15 s on 4 vCPUs (AMD EPYC).", "r²SCAN single point with exchange couplings (15 atoms, 525 k-points, spin-polarised): 18 min on 8 vCPUs (Intel Xeon).", "UppASD, classical Heisenberg Monte Carlo temperature scan with the model's ground state and spin waves (9 spins and 10,695 couplings per cell, supercells of some thousands of spins): 6.1 min on 4 vCPUs (AMD EPYC).", "Together these used 2.8 vCPU-hours."]}}